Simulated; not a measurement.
{"guest": "Zn", "face": "Rh(100)", "about": "Zn in place of Rh, from the face inwards. That bears on whether it gathers at the face of a growing film of Rh, or is buried in it.", "method": "Plane-wave PAW DFT in VASP 6.6.1, with its usual datasets at 450 eV. rev-vdW-DF2 made the structures, from the proposals of the learned potential PET-MAD. RPBE, BEEF-vdW and r²SCAN+rVV10 are single points on those, with all lengths scaled to each one's own lattice. The face is an ideal one, in a small cell with no other defect, and energies are electronic unless they say otherwise. The slab is Rh48, 9.4 Å thick with its lowest 16 atoms held, in a cell of 0.58 nm² by 23 Å. Its k-mesh is 3×3 for structures and 5×5 for energies, which are extrapolated from a Gaussian smearing of 0.2 eV, and have a dipole correction. The slab's runs have no spin, and each state was tested for a magnet from one start in rev-vdW-DF2. Against rev-vdW-DF2's, lengths are +1.2% in RPBE, +1.2% in BEEF-vdW, -0.3% in r²SCAN+rVV10. The guest is counted from solid Zn, and the atom that it replaces from solid Rh.", "search": "One Rh atom was replaced in each of 3 of its planes. At each site, PET-MAD relaxed 32 starts up to 1.5 Å off the site, and DFT the lowest one or two that stayed within 2.4 Å of it and left the other atoms on theirs. Any structure in which whole planes of the film had slid was set aside, even if lower, since these values are for the unfaulted film. The guest may be lower between the atoms, on top of the face, or where a neighbour has filled the site, none of which is sought here, and nor is any barrier.", "known_errors": ["Our check against measurements, mostly quoted ones, had only lone atoms in pure metals, with no halogen and only two on a lattice site. It added the interstitials' zero-point energies. For the deepest H's energy against the enthalpy of solution in the bulk, in 14 cases (H), rev-vdW-DF2 was off by a mean 0.11 eV (24% of their mean size), and by 21% in the changes between them, which met our mark. The first figure is 42% in RPBE, 52% in BEEF-vdW and 23% in r²SCAN+rVV10. For the face's state against the deepest, beside the enthalpy of segregation, in 15 cases (C, S, Si and H), rev-vdW-DF2 was off by a mean 0.29 eV (23% of their mean size), and by 56% in the changes between them, which missed our mark. The first figure is 25% in RPBE, 25% in BEEF-vdW and 30% in r²SCAN+rVV10. Those on a lattice site were off by 0.70 eV (50%) and 0.75 eV (79%), against measurements that we had marked beforehand as weak.", "In random samples, the differences between a case's states and tops moved by a mean 0.01 eV (1% of their mean size) and at most 0.10 eV, in 174 cases, with two more k-points each way in rev-vdW-DF2. Lone atoms' formation energies then moved by a mean 0.01 eV (1% of their mean size) and at most 0.14 eV, in 171 cases. The Bader charges' grid wasn't tested.", "Our DFT code, a second code with its own datasets, differed on the energies between states and tops by a mean 0.02 eV (1% of their mean size) and at most 0.14 eV, in 122 cases, and in r²SCAN+rVV10 by a mean 0.02 eV (1% of their mean size) and at most 0.15 eV, in 122 cases. It didn't repeat the formation energies.", "On lattice sites, a larger slab moved those differences in rev-vdW-DF2 by a mean 0.11 eV (13% of their mean size) and at most 0.53 eV, in 18 cases, and the formation energies by a mean 0.09 eV (5% of their mean size) and at most 0.59 eV, in 20 cases.", "Between the atoms, a larger slab moved those differences in rev-vdW-DF2 by a mean 0.08 eV (4% of their mean size) and at most 0.37 eV, in 9 cases, and the formation energies by a mean 0.05 eV (4% of their mean size) and at most 0.20 eV, in 9 cases.", "With three times the starts, on the same potential, 1 of 119 states and 1 of 15 tops were new or over 0.05 eV lower."], "sites": [{"site_under_the_outermost_atoms_Å": 0.0, "the_guest_lies": "in the site", "formation_energy_eV": {"rev-vdW-DF2": -1.1, "RPBE": -1.02, "BEEF-vdW": -1.07, "r²SCAN+rVV10": -1.14, "range": "0.12 eV, 11% of their mean size", "signs": "agree"}, "energy_over_that_at_3.7_Å_eV": {"rev-vdW-DF2": -0.76, "RPBE": -0.64, "BEEF-vdW": -0.66, "r²SCAN+rVV10": -0.71, "range": "0.12 eV, 17% of their mean size", "signs": "agree"}, "in_rev-vdW-DF2": {"move_off_the_site_Å": 0.11, "height_over_the_clean_face's_outermost_atoms_Å": 0.11, "nearest_neighbours_Å": {"Rh": [2.71, 2.71, 2.71, 2.71, 2.72, 2.72, 2.72, 2.72]}, "bader_charge_e": 0.34, "largest_move_of_a_film_atom_Å": 0.02, "it_and_its_neighbours_Å": "Zn 0.00 0.00 0.11; Rh 0.00 -1.90 -1.82; Rh 1.90 0.00 -1.82; Rh -1.90 0.00 -1.82; Rh 0.00 1.90 -1.82; Rh 1.92 1.92 0.00; Rh -1.92 -1.92 0.00; Rh 1.92 -1.92 0.00; Rh -1.92 1.92 0.00"}}, {"site_under_the_outermost_atoms_Å": 1.8, "the_guest_lies": "in the site", "formation_energy_eV": {"rev-vdW-DF2": -0.43, "RPBE": -0.48, "BEEF-vdW": -0.55, "r²SCAN+rVV10": -0.58, "range": "0.15 eV, 29% of their mean size", "signs": "agree"}, "energy_over_that_at_3.7_Å_eV": {"rev-vdW-DF2": -0.1, "RPBE": -0.1, "BEEF-vdW": -0.14, "r²SCAN+rVV10": -0.15, "range": "0.05 eV, 41% of their mean size", "signs": "agree"}, "in_rev-vdW-DF2": {"move_off_the_site_Å": 0.04, "height_over_the_clean_face's_outermost_atoms_Å": -1.87, "nearest_neighbours_Å": {"Rh": [2.65, 2.65, 2.65, 2.65, 2.68, 2.68, 2.68, 2.68, 2.69, 2.69, 2.69, 2.69]}, "bader_charge_e": 0.49, "largest_move_of_a_film_atom_Å": 0.03, "it_and_its_neighbours_Å": "Zn 0.00 0.00 -1.87; Rh 0.00 1.88 -0.01; Rh -1.88 0.00 -0.01; Rh 1.88 0.00 -0.01; Rh 0.00 -1.88 -0.01; Rh 0.00 1.91 -3.74; Rh -1.91 0.00 -3.74; Rh 1.91 0.00 -3.74; Rh 0.00 -1.91 -3.74; Rh -1.90 1.90 -1.83; Rh -1.90 -1.90 -1.83; Rh 1.90 1.90 -1.83; Rh 1.90 -1.90 -1.83"}}, {"site_under_the_outermost_atoms_Å": 3.7, "the_guest_lies": "in the site", "formation_energy_eV": {"rev-vdW-DF2": -0.33, "RPBE": -0.38, "BEEF-vdW": -0.42, "r²SCAN+rVV10": -0.43, "range": "0.10 eV, 26% of their mean size", "signs": "agree"}, "in_rev-vdW-DF2": {"move_off_the_site_Å": 0.02, "height_over_the_clean_face's_outermost_atoms_Å": -3.75, "nearest_neighbours_Å": {"Rh": [2.7, 2.7, 2.7, 2.7, 2.7, 2.7, 2.7, 2.7, 2.71, 2.71, 2.71, 2.71]}, "bader_charge_e": 0.44, "largest_move_of_a_film_atom_Å": 0.02, "it_and_its_neighbours_Å": "Zn 0.00 0.00 -3.75; Rh 1.91 0.00 -5.65; Rh 0.00 1.91 -5.65; Rh 0.00 -1.91 -5.65; Rh -1.91 0.00 -5.65; Rh -1.90 0.00 -1.83; Rh 0.00 -1.90 -1.83; Rh 0.00 1.90 -1.83; Rh 1.90 0.00 -1.83; Rh 1.92 -1.92 -3.74; Rh -1.92 1.92 -3.74; Rh -1.92 -1.92 -3.74; Rh 1.92 1.92 -3.74"}}], "run_times": ["rev-vdW-DF2 single points on a crystal at several volumes in VASP, 2 runs (1 to 2 atoms): 361 to 471 s each on 16 vCPUs (AMD EPYC).", "RPBE single points on a crystal at several volumes in VASP, 2 runs (1 to 2 atoms): 28 to 47 s each on 16 vCPUs (AMD EPYC, Intel Xeon).", "BEEF-vdW single points on a crystal at several volumes in VASP, 2 runs (1 to 2 atoms): 242 to 263 s each on 16 vCPUs (Intel Xeon).", "r²SCAN+rVV10 single points on a crystal at several volumes in VASP, 2 runs (1 to 2 atoms): 82 to 166 s each on 16 vCPUs (AMD EPYC).", "a search with the learned potential PET-MAD, 4 runs (48 atoms): 41 to 49 s each on 16 vCPUs (AMD EPYC).", "rev-vdW-DF2 relaxation of a slab in VASP, with the learned potential PET-MAD choosing the steps, 5 runs (48 atoms): 612 to 966 s each on 16 vCPUs (AMD EPYC, Intel Xeon).", "rev-vdW-DF2 single point on a slab in VASP, with Bader's charges by critic2, 4 runs (48 atoms): 749 to 1,003 s each on 16 vCPUs (AMD EPYC).", "RPBE, BEEF-vdW and r²SCAN+rVV10 single points on a slab in VASP, 4 runs (48 atoms): 5,564 to 7,812 s each on 16 vCPUs (AMD EPYC, Intel Xeon).", "rev-vdW-DF2 test for spin in VASP, 4 runs (48 atoms): 1,920 to 4,755 s each on 16 vCPUs (AMD EPYC, Intel Xeon)."]}